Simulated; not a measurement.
{"formula": "CuInZrSe3", "space_group": "Cmcm", "property": "point defect", "of": {"defect": "interstitial H"}, "method": {"name": "r²SCAN supercell at one k-point, searched from several starting structures in PBEsol, corrected for its size, and set against HSE06's band edges", "program": "VASP 6.6.1, with our DFT code for the band edges and the permittivity, and pydefect 0.10.1 for the correction", "known_error": "Hydrogen's levels were 0.07 eV from measured ones on average in eight semiconductors; formation energies were 0.5 eV off for Schottky and Frenkel pairs, nearly all in halides, and a like calculation of neutral oxygen vacancies was 0.8 eV off."}, "notes": ["Charges from +1 to −1 were calculated, in a supercell of 60 atoms whose images lie 10.1 Å apart. There, at one mean-value k-point, away from Γ, VASP relaxed 13 defect structures with PBEsol, and then, with r²SCAN, the best at each charge that the defect held. A relaxation stops, often at its first step in the second functional, once it is predicted to gain under 4 meV more in the first or 8 meV in the second, and that gain is counted. One that runs out of steps may have up to 50 meV left. The size correction (after Kumagai and Oba) uses a static permittivity of 40 to 75 by axis, from our DFT code's perturbation theory with r²SCAN. That functional gives this crystal a direct gap of only 0.44 eV, so the permittivity is a rough one, from a coarse k-mesh that avoids the points of high symmetry.", "H₂ is taken as no richer than at 1000 K and 1 bar, and all else is at 0 K.", "Only its likeliest places were calculated, so a lower one may have been missed. Only the nearest neighbours are listed, so longer bonds may be left out.", "The remaining notes are on the crystal's structure and ground state.", "r²SCAN puts Cu's and Ag's filled d levels too high, so such a compound's gap is typically 0.6 to 1.1 eV too narrow, and can close."], "structure": {"cell": {"a": 3.845, "b": 14.425, "c": 10.137}, "sites": [["Cu", "4c", 0, 0.4647, 0.25], ["In", "4c", 0, 0.749, 0.25], ["Zr", "4a", 0, 0, 0], ["Se", "4c", 0, 0.0691, 0.25], ["Se", "8f", 0, 0.3716, 0.0532]], "relaxed_in": "r²SCAN", "starting_structure": "a calculated one from the Alexandria database"}, "values": {"host_band_gap_eV": 0.79, "stable_charges": [1, -1], "transition_levels": [{"charges": "+1/-1", "above_valence_band_eV": 0.32, "below_conduction_band_eV": 0.46}], "formation_energy_with_fermi_level_at_valence_band_top_eV": {"+1": 1.4, "-1": 2.04}, "formation_energy_with_fermi_level_in_mid_gap_eV": 1.65, "growth_for_these_energies": {"favours_the_defect": "most", "chemical_potentials_from_elements_at_0_K_eV": {"H": -0.71}, "in_equilibrium_with": ["H₂ gas at 1000 K and 1 bar"]}}, "ground_state": {"method": "r²SCAN", "program": "our DFT code", "energy_above_hull_meV_per_atom": 51, "magnetic_order": "none"}, "notes_on_the_results": {"notes": ["Aligned by the mean electrostatic potential, HSE06's valence-band top lies 0.23 eV below r²SCAN's, and its conduction-band bottom 0.11 eV above r²SCAN's, whose gap is 0.44 eV with the supercell's settings. Unless it is said below, a deep level stays put while those edges move, so its depth changes by that edge's shift.", "The level (+1/−1) takes more than one electron at once (negative U), and there the charge 0 lies 0.32 eV higher by a hydrogen-like estimate.", "At a charge of +1, it has 1 Se at 1.56 Å and 1 Cu at 1.74 Å. At a charge of −1, it has 2 Zr at 1.88 Å and 1 Cu at 2.04 Å."]}, "run_times": {"this_property": ["Our DFT code, r²SCAN single point, 2 runs (12 atoms): 12 s (48 k-points) and 21 s (144 k-points) on 4 vCPUs (AMD EPYC).", "Our DFT code, HSE06 single point with band energies (12 atoms, 81 k-points, bands at 4 k-points): 4.2 min on 16 vCPUs (AMD EPYC).", "Our DFT code, HSE06 single point (12 atoms, 81 k-points): 1.8 min on 16 vCPUs (AMD EPYC).", "Our DFT code, r²SCAN single point with band energies (12 atoms, 80 k-points, bands at 4 k-points): 17 s on 4 vCPUs (AMD EPYC).", "Our DFT code, r²SCAN DFPT permittivity and Born charges with their ground state (12 atoms, 48 k-points): 4.4 min on 16 vCPUs (AMD EPYC).", "Our DFT code, r²SCAN DFPT Γ-point phonons with their ground state (12 atoms, 48 k-points): 22 min on 16 vCPUs (AMD EPYC).", "pydefect, finite-size charge corrections, 13 runs: 2 to 3 s each on 4 vCPUs (AMD EPYC), summing to 29 s.", "Its runs, timed or not, include those on the perfect crystal, and any on an element, but not those behind its hull of competing phases."]}}